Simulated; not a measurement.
{"formula": "Tl2MnSnTe4", "space_group": "I-42m", "property": "infrared spectrum", "method": {"name": "r²SCAN+rVV10, from the harmonic vibrations at Γ and the Born charges, with those charges from Berry phases, and with the electronic permittivity in PBEsol+U (U = 3.9 eV on Mn)", "program": "dft", "known_error": "In our tests of r²SCAN on 200 measured infrared and Raman lines of 41 crystals, half of the frequencies were within 1.6% and nine in ten within 7%, soft ones worst, but no intensity was compared with a measurement; none of those tests was on a magnet."}, "notes": ["By symmetry, the optical modes are 2A1 + B1, seen in Raman spectra alone; 4B2 + 6E, seen in both Raman and infrared spectra; and 2A2, seen in neither.", "Only a few kinds of bond are examined in naming a mode's motion, so it may also stretch others.", "The lines are at their harmonic, transverse frequencies. Stability away from Γ wasn't calculated. Intensities are areas, averaged over directions and for a mole of the formula as it's written. A relative one has the largest as 100, and is null where symmetry forbids the line. Brackets give the direction of the field that is absorbed. Only the main shares of the kinetic energy are given.", "The values leave out spin–orbit coupling.", "The remaining notes are on the crystal's structure and ground state.", "Without a U, the gap in r²SCAN+rVV10 of a compound with moments on an open d shell can be several times too narrow.", "With spin–orbit coupling a gap in r²SCAN+rVV10 is usually too narrow, so it needn't be nearer the real one than the gap without.", "r²SCAN+rVV10 can choose the wrong magnetic order, or give one to a crystal that really has none."], "caution": "Some of these results are doubtful; see the notes after them.", "structure": {"cell": {"a": 8.52, "c": 7.067}, "sites": [["Tl", "4c", 0, 0.5, 0], ["Mn", "2a", 0, 0, 0], ["Sn", "2b", 0, 0, 0.5], ["Te", "8i", 0.1774, 0.1774, 0.2491]], "relaxed_in": "r²SCAN+rVV10", "starting_structure": "a measured one from the Crystallography Open Database"}, "values": {"infrared_active_lines": 10, "strongest_line_cm-1": 165, "its_intensity_km_per_mol": 466, "total_intensity_km_per_mol": 1240, "highest_polar_longitudinal_frequency_cm-1": 203, "lines": [{"frequency_cm-1": 25, "symmetry": "B2 (∥ c)", "relative_intensity": 13, "raman_active": true, "kinetic_energy": "Tl 63%, Te 27%"}, {"frequency_cm-1": 26, "symmetry": "E (⊥ c)", "relative_intensity": 3, "raman_active": true, "kinetic_energy": "Tl 97%"}, {"frequency_cm-1": 36, "symmetry": "A2", "relative_intensity": null, "raman_active": false, "kinetic_energy": "Te 51%, Tl 49%"}, {"frequency_cm-1": 40, "symmetry": "E (⊥ c)", "relative_intensity": 24, "raman_active": true, "kinetic_energy": "Tl 57%, Te 29%"}, {"frequency_cm-1": 50, "symmetry": "E (⊥ c)", "relative_intensity": 0, "raman_active": true, "kinetic_energy": "Te 65%, Sn 19%"}, {"frequency_cm-1": 75, "symmetry": "A2", "relative_intensity": null, "raman_active": false, "kinetic_energy": "Tl 51%, Te 49%"}, {"frequency_cm-1": 76, "symmetry": "B1", "relative_intensity": null, "raman_active": true, "kinetic_energy": "Te 100%"}, {"frequency_cm-1": 77, "symmetry": "E (⊥ c)", "relative_intensity": 49, "raman_active": true, "kinetic_energy": "Te 85%"}, {"frequency_cm-1": 86, "symmetry": "B2 (∥ c)", "relative_intensity": 2, "raman_active": true, "kinetic_energy": "Te 70%, Sn 21%"}, {"frequency_cm-1": 103, "symmetry": "A1", "relative_intensity": null, "raman_active": true, "kinetic_energy": "Te 100%"}, {"frequency_cm-1": 132, "symmetry": "A1", "relative_intensity": null, "raman_active": true, "kinetic_energy": "Te 100%"}, {"frequency_cm-1": 152, "symmetry": "E (⊥ c)", "relative_intensity": 6, "raman_active": true, "kinetic_energy": "Mn 56%, Te 31%", "motion": "stretches Mn–Te"}, {"frequency_cm-1": 165, "symmetry": "B2 (∥ c)", "relative_intensity": 100, "raman_active": true, "kinetic_energy": "Mn 48%, Sn 28%, Te 25%", "motion": "stretches Mn–Te and Sn–Te"}, {"frequency_cm-1": 181, "symmetry": "E (⊥ c)", "relative_intensity": 68, "raman_active": true, "kinetic_energy": "Sn 42%, Te 41%, Mn 17%", "motion": "stretches Sn–Te"}, {"frequency_cm-1": 203, "symmetry": "B2 (∥ c)", "relative_intensity": 0, "raman_active": true, "kinetic_energy": "Mn 35%, Sn 34%, Te 31%", "motion": "stretches Sn–Te and Mn–Te"}]}, "ground_state": {"method": "r²SCAN+rVV10", "program": "dft", "energy_above_hull_meV_per_atom": 0, "magnetic_order": "antiferromagnetic"}, "notes_on_the_results": {"notes": ["Those differ slightly, which adds to the error of any difference between the runs, and can by itself fail a check.", "HSE06 gave no electronic permittivity. The response to a field didn't converge with the k-points of our usual mesh, and no finer one was run. So PBEsol stood in for HSE06, with a U of 3.9 eV on Mn. In our tests PBEsol+U's value was 8 to 34% above HSE06's in seven magnets, and 81% in one with a narrow gap, so it doesn't compare well with another crystal's in HSE06.", "The Born charges, as means over directions and each element's atoms, are 2.49 for Tl, 2.14 for Mn, 2.86 for Sn and −2.50 for Te. A line's dipole needn't follow from the mean Born charges, since their principal values run from 1.59 to 3.26 for Mn."]}, "run_times": {"this_property": ["r²SCAN+rVV10 finite-difference Γ-point phonons with their ground state (16 atoms, 72 k-points, spin-polarised): 11 min on 16 vCPUs (Intel Xeon).", "r²SCAN+rVV10 single point with Berry-phase polarisation, 5 runs (16 atoms, 150 k-points, spin-polarised): 26 s to 1.8 min each on 16 vCPUs (AMD EPYC), summing to 4.8 min.", "r²SCAN+rVV10 single point with Berry-phase polarisation, 6 runs (16 atoms, 150 k-points, spin-polarised): 2.7 to 11 min each on 4 vCPUs, summing to 31 min.", "HSE06 single point (16 atoms, 3×3×3 k-mesh, spin-polarised): 55 s on 16 vCPUs (AMD EPYC).", "HSE06 DFPT permittivity and Born charges with their ground state (16 atoms, 3×3×3 k-mesh, spin-polarised): 31 min on 32 vCPUs (AMD EPYC).", "PBEsol+U single point, 4 runs (16 atoms, spin-polarised): from 15 s (3×3×3 k-mesh, light settings) to 34 s (72 k-points) on 4 vCPUs, summing to 87 s.", "PBEsol+U search for the lowest filling of the orbitals (16 atoms, 8 k-points, spin-polarised, light settings): 15 s on 4 vCPUs (Intel Xeon 6975P-C).", "PBEsol+U single point with band energies, 2 runs (16 atoms, 72 k-points, spin-polarised): 61 s (bands at 16 k-points) and 3.1 min (bands at 55 k-points) on 4 vCPUs (Intel Xeon).", "PBEsol+U DFPT permittivity and Born charges with their ground state (16 atoms, 72 k-points, further k-points of its own for the field's response, spin-polarised): 3.6 min on 16 vCPUs (AMD EPYC).", "r²SCAN+rVV10 finite-difference Γ-point phonons with their ground state (16 atoms, 300 k-points, spin-polarised): 36 min on 16 vCPUs (AMD EPYC).", "Together these used 34 vCPU-hours."]}}